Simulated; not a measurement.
{"formula": "Pt4AuIn", "space_group": "P2_1/m", "property": "optical response and colour of a metal", "method": {"name": "r²SCAN", "program": "dft", "known_error": "In our tests on 21 metals, its reflectance near 633 nm missed the measured one by 4 percentage points in the median, but by 19 to 28 in copper, TiN and AuAl₂, and in an earlier test by 38 in VN."}, "notes": ["The spectrum is that of independent particles, without local fields or spin–orbit coupling. The free electrons' damping isn't calculated, but taken as 0.1 eV. The transitions between bands are smeared by 0.1 eV, and their lifetimes, which would smooth peaks and dips, are left out.", "A reflectance is a flat surface's at normal incidence, and the colour is that of its mirror reflection in daylight. They and ε are means over polarisations. The film is free-standing and has that mean ε, and the sunlight is AM1.5G. The sphere is far smaller than the wavelength, and a value for a range is a mean over photon energy.", "The lowest plasmon is taken as the first energy at which ε₁ rises through zero with an ε₂ under 2, or under 5 if that zero is sharp. The strongest peak of energy loss can lie far higher. Over 8 eV ε₁ often grazes zero, so the plasmon can be many eV wide, and another zero could have counted. Its energy hasn't been tested against measurement."], "values": {"unscreened_plasma_energy_of_free_electrons_eV": 5.11, "least_unscreened_plasma_energy_over_polarisations_eV": 4.52, "polarisation_of_plasmon_and_onset": "in the direction in which the crystal conducts best", "lowest_plasmon_eV": 23.0, "interband_onset_eV": null, "reflectance_percent": {"450 nm": 57, "550 nm": 61, "633 nm": 66, "650 nm": 66}, "permittivity_at_633_nm": {"ε1": -11, "ε2": 21}, "interband_ε2": {"0.5 eV": 98, "0.75 eV": 52, "1 eV": 38, "1.25 eV": 31, "1.5 eV": 27, "2 eV": 19, "3 eV": 11, "5 eV": 6.2}, "plasmonic_quality_−ε1/ε2_at_633_nm": 0.52, "colour_CIELAB": {"L*": 83, "a*": 1, "b*": 4, "C*": 5}, "sunlight_absorbed_by_an_opaque_piece_percent": 32, "daylight_through_a_10_nm_film_percent": 24, "width_of_hyperbolic_range_eV": 0.0, "absorption_of_a_small_sphere_in_water_um2_per_um3": {"400 to 700 nm": 18, "700 to 1350 nm": 4.0}, "mean_interband_ε2_from_800_to_2500_nm": 44}, "structure": {"cell": {"a": 4.867, "b": 5.711, "c": 7.027, "beta": 92.22}, "sites": [["Pt", "2a", 0, 0, 0], ["Pt", "2e", 0.4972, 0.25, 0.9995], ["Pt", "4f", 0.3256, 0.0006, 0.6725], ["Au", "2e", 0.8233, 0.25, 0.6635], ["In", "2e", 0.179, 0.25, 0.3342]], "relaxed_in": "r²SCAN", "starting_structure": "a calculated one from the Alexandria database"}, "ground_state": {"method": "r²SCAN", "program": "dft", "energy_above_hull_meV_per_atom": 51, "magnetic_order": "none"}, "notes_on_the_results": {"notes": ["The free electrons' plasma energy is 5.11 eV (5.6 along b, 5.1 nearly perpendicular to the bc plane and 4.5 at 8° from c). The plasmon is given for light polarised in the direction in which the crystal conducts best. That polarisation's ε₁ first rises through zero at 4.39 eV, but with an ε₂ of 7.9 that is too damped to count as a plasmon. The lowest zero that is sharp, or has little loss, is the plasmon at 23.00 eV.", "For light polarised in the direction in which the crystal conducts best, the ε₂ of the transitions between bands is already over 1 at 0.3 eV, the lowest energy that is looked at, so no onset is given. A clear window, in which it stays under 1 just above the plasmon, is looked for only where the plasmon lies under 5 eV.", "At 633 nm, depending on the polarisation, the reflectance runs from 64 to 67%, a contrast of 3 points.", "The absorption of a small sphere of it in water has no strong, clear peak between 0.5 and 5 eV, but rises to 65 μm² per μm³ by 5 eV. The sphere's plasmon needs ε₁ near −3.5 and a small ε₂.", "From 4.76 eV to 5.17 eV, ε₁ is negative for one polarisation and positive for another, and that is the widest of several such stretches. But to count as hyperbolic it has to be larger in size than ε₂ in both, and no such range is 0.05 eV wide. Within that stretch it comes nearest at 4.96 eV, where ε is −0.38 + 5.8i at 35° from a and 0.38 + 6.0i at 37° from c."]}, "run_times": {"this_property": ["r²SCAN single point with independent-particle optics (12 atoms, 288 k-points, 72-point k-mesh for the optics, 207 bands, k·p interpolation between the k-points): 78 s on 16 vCPUs (Intel Xeon)."]}}